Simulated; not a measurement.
{"material": "amorphous SiO₂/largely crystalline HfO₂ with an oxide layer of 75% Na and 25% Ti", "family": "dipole layers between amorphous silica and largely crystalline hafnia", "design": {"dopant": "Ti", "codopant": "Na", "share": 75}, "added_cations_1e14_per_cm2": {"Na": 5.44, "Ti": 1.81}, "method": "Learned potentials made this structure. NEP89 quenched the two films, and PET-MAD relaxed them, and then, with every mass set to 25 u, melted the middle of the stack at 5000 K, held it at 3200 K for 4.5 ps, cooled it to 1400 K in 9 ps and then to 100 K, and relaxed it. r²SCAN at 500 eV (PAW, Γ point, dipole correction) then relaxed it for up to 12 steps, towards 0.12 eV/Å. Atoms tagged 0 stayed where the potentials put them, and those tagged 2 moved as one body. The undoped stacks' and crystalline oxides' values were calculated beforehand in the DFT code, with the same PAW files. A threshold shift is the vacuum step of a blank, which is the same stack with a layer of HfO₂, less this stack's.", "check_against_measurements": "This method missed its check: for six elements, differences between mean shifts were 0.32 V off, where 0.25 was allowed and predicting no change gives 0.44. That supports a large change's direction, and not its size. The other quantities are unchecked. No measured shift was compared for Na. Measured with Ti alone, in other stacks: about +0.25 V for 1 nm of its oxide (Maeng et al., Applied Physics Letters 96, 082905, 2010).", "limits": "There is no silicon channel, gate metal or fixed charge, and the layer was put at the interface by hand. The potentials have no explicit long-range electrostatics. PET-MAD's energies favour large dipoles more than r²SCAN's do, so it probably exaggerates differences between layers. The slab's free faces can set its gap. The melt's height is fixed by an assumed volume for each oxide, which the added thickness mostly repeats.", "note": "This is one small glass. Its step scatters from glass to glass by 0.6 to 1.2 V, depending on the layer, so only the mean of many is a prediction. A state's shares are as the DFT code divides it among the atoms, and another division would give other shares.", "zero_of_the_shifts": "The blank only adds HfO₂ to HfO₂, which should shift nothing, yet its vacuum step lies 0.26 ± 0.05 V from that of the stack with no layer, for an unknown cause. So the zero of these shifts is unsure by about that much, and those from the blank were mostly more negative than the measured ones.", "threshold_shift_of_all_cells_V": {"mean": -1.309, "standard_error": 0.075, "cells": 128, "mean_from_the_stack_with_no_layer": -1.045}, "r2SCAN": {"vacuum_step_hafnia_less_silica_eV": -0.442, "slab_gap_eV": 3.611, "highest_filled_state_shares": {"O": 0.94, "Si": 0.0, "Hf": 0.05, "Ti": 0.0, "Na": 0.01}, "lowest_empty_state_shares": {"O": 0.21, "Si": 0.0, "Hf": 0.05, "Ti": 0.73, "Na": 0.01}, "threshold_shift_V": -0.508, "largest_force_left_eV_per_angstrom": 0.077, "dopants": {"Na": {"effective_coordination_number": 4.49, "oxygen_bond_angstrom": 2.378, "share_of_its_oxygens_on_Si": 0.5, "share_of_its_oxygens_on_Hf": 0.54}, "Ti": {"effective_coordination_number": 4.13, "oxygen_bond_angstrom": 1.844, "share_of_its_oxygens_on_Si": 0.44, "share_of_its_oxygens_on_Hf": 0.56}}, "Si_O_Si_bridges": 45, "oxygens_on_one_Si": 7, "O_O_bonds": 0}, "structure_from_the_learned_potentials": {"cell_angstrom": [10.5, 10.5, 28.0], "elements": "O O O O Si O O Si O O O Si O O Si O O Si O O O O O O O O O O Si O Si O Si O O Si O Si O O O O Si O Si O O Si O O Si Si Si O O Si O O O O O Si Si O Si Si O Si Si Si O O O O O O O O O O Hf Hf Hf Hf Hf O Hf O O Hf Hf O O O O O O O O Hf O O O Hf Hf O Hf O O Hf Hf O Hf O O Hf O O O O O O Hf O O Hf Hf Hf O O Hf Hf Hf O Hf O O O O O O O O O O Ti Na O Na O O Na Na Na O O Na Ti O", "tags": "010000101011000010001100101101100111011101101010101010001111111000110110212121212221211122121222221122121221111222212111122112112111222211111221111111111111111", "positions_angstrom": [[1.927, 1.31, 7.503], [7.664, 10.227, 9.319], [3.949, 4.829, 5.732], [0.362, 1.265, 5.382], [1.901, 1.433, 5.87], [4.692, 8.739, 5.248], [5.619, 8.122, 11.602], [2.369, 4.428, 5.862], [2.898, 8.616, 10.877], [0.579, 6.617, 7.306], [8.311, 8.421, 11.993], [4.008, 4.468, 11.126], [9.398, 4.539, 7.083], [5.057, 4.369, 7.933], [8.849, 8.543, 5.928], [2.846, 0.21, 5.356], [0.512, 9.359, 11.869], [0.757, 1.27, 8.62], [10.086, 7.746, 5.206], [2.122, 8.178, 5.727], [7.296, 6.002, 11.797], [9.216, 5.287, 13.508], [7.41, 8.107, 5.295], [7.438, 3.297, 8.308], [5.818, 1.94, 9.31], [5.612, 6.641, 6.542], [4.697, 7.799, 9.16], [10.407, 6.839, 11.741], [5.364, 5.053, 6.502], [0.359, 4.192, 11.733], [6.453, 0.624, 10.114], [6.166, 9.104, 7.366], [8.04, 3.655, 6.831], [2.562, 4.427, 10.24], [0.123, 5.039, 9.391], [8.354, 8.743, 8.974], [9.86, 1.13, 7.815], [1.817, 9.836, 11.001], [2.601, 0.461, 11.818], [0.785, 2.533, 9.624], [2.357, 2.89, 5.308], [2.013, 2.56, 13.269], [7.599, 5.229, 13.217], [6.804, 4.389, 6.021], [1.025, 4.017, 10.274], [1.598, 4.3, 7.318], [4.367, 5.757, 17.077], [5.981, 8.136, 6.058], [3.832, 2.664, 11.219], [1.528, 5.65, 5.107], [3.214, 1.817, 12.432], [9.491, 1.085, 6.228], [5.984, 3.538, 9.033], [8.904, 10.156, 5.776], [3.611, 9.394, 7.554], [0.962, 7.053, 5.789], [3.966, 4.509, 12.819], [9.739, 8.621, 9.816], [7.387, 7.609, 9.662], [1.311, 0.031, 9.582], [5.497, 4.299, 10.366], [7.106, 7.496, 11.263], [4.238, 7.667, 10.706], [8.875, 8.168, 7.502], [4.966, 9.235, 8.445], [0.256, 5.11, 7.821], [3.969, 6.177, 11.106], [0.045, 5.503, 12.641], [3.306, 9.262, 5.954], [9.863, 8.314, 11.396], [5.091, 10.254, 9.658], [8.444, 2.309, 6.008], [2.619, 6.58, 22.831], [2.671, 0.147, 19.194], [2.615, 1.331, 22.834], [0.852, 10.272, 17.222], [6.117, 9.02, 22.889], [1.047, 5.436, 17.135], [4.364, 1.37, 20.879], [6.274, 8.547, 15.4], [9.618, 5.209, 21.359], [4.367, 2.624, 22.463], [0.868, 7.872, 22.461], [6.118, 2.216, 13.956], [7.866, 7.873, 22.461], [6.495, 0.664, 15.086], [0.857, 6.492, 18.772], [9.598, 0.05, 19.23], [7.866, 1.373, 20.878], [0.867, 2.622, 22.462], [0.91, 1.469, 18.632], [2.618, 9.021, 22.893], [2.367, 7.836, 18.539], [0.869, 4.094, 21.073], [0.863, 1.372, 20.877], [2.618, 3.772, 22.891], [9.616, 6.577, 22.831], [7.864, 6.623, 20.876], [1.276, 5.642, 13.691], [2.831, 9.374, 17.301], [6.115, 6.58, 22.831], [9.617, 3.768, 22.884], [1.34, 2.534, 16.951], [2.62, 10.459, 21.364], [9.494, 9.463, 17.412], [6.117, 1.331, 22.834], [6.117, 5.209, 21.36], [9.774, 2.573, 18.766], [9.553, 5.447, 19.245], [8.008, 6.708, 18.768], [4.206, 1.507, 18.796], [7.867, 9.346, 21.073], [6.117, 10.46, 21.364], [9.618, 9.017, 22.884], [6.118, 3.771, 22.888], [8.05, 1.611, 18.795], [4.365, 6.621, 20.874], [9.233, 8.228, 15.666], [7.5, 8.378, 17.65], [8.051, 0.388, 17.151], [6.121, 5.831, 19.147], [4.367, 4.094, 21.074], [4.367, 7.871, 22.461], [3.034, 4.012, 15.481], [2.497, 2.688, 19.13], [7.868, 2.624, 22.462], [6.15, 10.033, 16.804], [5.998, 4.399, 17.09], [4.367, 9.344, 21.074], [4.518, 3.23, 17.83], [2.565, 4.043, 17.5], [4.257, 6.847, 18.71], [9.619, 10.459, 21.362], [0.871, 9.345, 21.075], [2.618, 5.209, 21.361], [7.867, 4.096, 21.072], [6.088, 0.536, 19.031], [7.01, 6.201, 14.392], [9.856, 7.834, 18.506], [7.696, 5.83, 16.947], [4.302, 1.505, 13.576], [9.618, 1.327, 22.834], [0.866, 6.62, 20.877], [2.671, 5.401, 19.235], [4.764, 8.576, 17.831], [2.516, 4.236, 13.853], [2.711, 1.517, 15.359], [2.679, 8.544, 15.625], [9.603, 4.109, 17.178], [4.223, 0.469, 16.976], [7.246, 3.228, 18.061], [4.406, 7.159, 15.106], [3.558, 1.504, 9.309], [6.678, 9.675, 13.284], [6.657, 0.832, 11.663], [7.175, 3.701, 13.072], [0.912, 7.2, 15.312], [7.631, 7.383, 15.75], [5.912, 3.492, 15.398]]}, "structure_after_r2SCAN": {"cell_angstrom": [10.5, 10.5, 28.0], "elements": "O O O O Si O O Si O O O Si O O Si O O Si O O O O O O O O O O Si O Si O Si O O Si O Si O O O O Si O Si O O Si O O Si Si Si O O Si O O O O O Si Si O Si Si O Si Si Si O O O O O O O O O O Hf Hf Hf Hf Hf O Hf O O Hf Hf O O O O O O O O Hf O O O Hf Hf O Hf O O Hf Hf O Hf O O Hf O O O O O O Hf O O Hf Hf Hf O O Hf Hf Hf O Hf O O O O O O O O O O Ti Na O Na O O Na Na Na O O Na Ti O", "tags": "010000101011000010001100101101100111011101101010101010001111111000110110212121212221211122121222221122121221111222212111122112112111222211111221111111111111111", "positions_angstrom": [[1.927, 1.31, 7.503], [7.684, 10.195, 9.341], [3.949, 4.829, 5.732], [0.362, 1.265, 5.382], [1.901, 1.433, 5.87], [4.692, 8.739, 5.248], [5.631, 8.052, 11.568], [2.369, 4.428, 5.862], [2.901, 8.584, 10.832], [0.579, 6.617, 7.306], [8.319, 8.354, 11.976], [4.008, 4.436, 11.096], [9.398, 4.539, 7.083], [5.057, 4.369, 7.933], [8.849, 8.543, 5.928], [2.846, 0.21, 5.356], [0.523, 9.328, 11.854], [0.757, 1.27, 8.62], [10.086, 7.746, 5.206], [2.122, 8.178, 5.727], [7.319, 5.929, 11.755], [9.213, 5.234, 13.498], [7.41, 8.107, 5.295], [7.438, 3.297, 8.308], [5.847, 1.919, 9.313], [5.612, 6.641, 6.542], [4.71, 7.788, 9.132], [10.449, 6.794, 11.767], [5.364, 5.053, 6.502], [0.343, 4.143, 11.727], [6.473, 0.603, 10.117], [6.166, 9.104, 7.366], [8.04, 3.655, 6.831], [2.552, 4.391, 10.228], [0.12, 5.031, 9.39], [8.37, 8.708, 8.987], [9.86, 1.13, 7.815], [1.817, 9.801, 10.969], [2.626, 0.433, 11.747], [0.772, 2.525, 9.617], [2.357, 2.89, 5.308], [2.089, 2.494, 13.24], [7.603, 5.101, 13.157], [6.804, 4.389, 6.021], [1.013, 4.001, 10.273], [1.598, 4.3, 7.318], [4.607, 5.56, 16.973], [5.981, 8.136, 6.058], [3.856, 2.634, 11.169], [1.528, 5.65, 5.107], [3.275, 1.763, 12.383], [9.491, 1.085, 6.228], [5.987, 3.523, 9.029], [8.904, 10.156, 5.776], [3.611, 9.394, 7.554], [0.962, 7.053, 5.789], [3.987, 4.487, 12.775], [9.755, 8.55, 9.82], [7.398, 7.564, 9.64], [1.292, 0.01, 9.558], [5.508, 4.283, 10.356], [7.126, 7.424, 11.24], [4.238, 7.63, 10.672], [8.875, 8.168, 7.502], [4.966, 9.235, 8.445], [0.256, 5.11, 7.821], [3.954, 6.142, 11.044], [0.057, 5.444, 12.658], [3.306, 9.262, 5.954], [9.882, 8.257, 11.406], [5.11, 10.236, 9.67], [8.444, 2.309, 6.008], [2.85, 6.388, 22.71], [2.893, -0.054, 19.078], [2.846, 1.139, 22.713], [1.077, 10.058, 17.084], [6.348, 8.828, 22.768], [1.278, 5.239, 17.027], [4.595, 1.178, 20.758], [6.449, 8.369, 15.314], [9.849, 5.017, 21.238], [4.599, 2.431, 22.343], [1.1, 7.68, 22.34], [6.268, 2.0, 13.787], [8.097, 7.681, 22.34], [6.627, 0.48, 14.958], [1.083, 6.296, 18.656], [9.816, -0.168, 19.096], [8.098, 1.181, 20.758], [1.099, 2.43, 22.341], [1.135, 1.255, 18.51], [2.849, 8.829, 22.772], [2.596, 7.632, 18.414], [1.1, 3.902, 20.952], [1.094, 1.18, 20.756], [2.849, 3.58, 22.77], [9.847, 6.385, 22.71], [8.096, 6.43, 20.756], [1.286, 5.536, 13.704], [3.06, 9.165, 17.184], [6.347, 6.387, 22.71], [9.849, 3.576, 22.764], [1.562, 2.341, 16.845], [2.851, 10.267, 21.244], [9.705, 9.278, 17.278], [6.348, 1.138, 22.713], [6.348, 5.017, 21.239], [10.0, 2.356, 18.654], [9.784, 5.253, 19.128], [8.239, 6.497, 18.644], [4.428, 1.31, 18.678], [8.098, 9.154, 20.952], [6.348, 10.267, 21.243], [9.849, 8.825, 22.764], [6.349, 3.579, 22.767], [8.271, 1.416, 18.665], [4.596, 6.428, 20.753], [9.402, 8.041, 15.53], [7.721, 8.18, 17.538], [8.263, 0.199, 17.011], [6.358, 5.632, 19.036], [4.598, 3.902, 20.953], [4.598, 7.679, 22.34], [3.246, 3.881, 15.4], [2.72, 2.484, 19.022], [8.099, 2.431, 22.341], [6.349, 9.853, 16.714], [6.224, 4.193, 16.936], [4.598, 9.152, 20.954], [4.748, 3.031, 17.712], [2.796, 3.849, 17.418], [4.491, 6.648, 18.598], [9.85, 10.267, 21.241], [1.102, 9.153, 20.954], [2.849, 5.016, 21.24], [8.098, 3.903, 20.951], [6.313, 0.338, 18.903], [6.963, 5.996, 14.357], [10.092, 7.62, 18.319], [7.926, 5.636, 16.821], [4.391, 1.393, 13.48], [9.849, 1.135, 22.713], [1.098, 6.428, 20.756], [2.902, 5.2, 19.12], [4.995, 8.386, 17.745], [2.578, 4.164, 13.846], [2.83, 1.316, 15.258], [2.94, 8.322, 15.511], [9.841, 3.894, 17.05], [4.426, 0.273, 16.866], [7.471, 3.023, 17.916], [4.632, 6.876, 14.982], [3.557, 1.457, 9.302], [6.502, 9.493, 13.243], [6.666, 0.803, 11.677], [7.261, 3.568, 12.916], [1.084, 7.092, 15.282], [7.801, 7.201, 15.65], [6.125, 3.265, 15.265]]}, "run_times": ["melt and quench of 2 cells with the learned potential PET-MAD, 64 runs (159 atoms): 2,550 to 6,234 s each on 4 vCPUs (AMD EPYC, Intel Xeon).", "r²SCAN relaxation, 128 runs (159 atoms): 99 to 938 s each on 16 vCPUs (AMD EPYC, Intel Xeon).", "HSE06 single point, 4 runs (159 atoms): 542 to 815 s each on 16 vCPUs (AMD EPYC, Intel Xeon)."]}